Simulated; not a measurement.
{"formula": "La5Pb4", "space_group": "Pnma", "property": "magnetic ground state among collinear orders", "method": {"name": "r²SCAN", "program": "dft", "known_error": "On metals with no moment on V to Ni or in an f shell in our tests, it told rightly whether a magnet has a net moment or is an antiferromagnet in 4 of 7, gave moments to 7 of 18 that have no magnetic order, and made weak magnets' moments several times too large. Its competing phases and elements may have used any of our builds. Put on one zero, their energies agreed within 0.13 meV per atom in nine of ten, but about one magnetic run in fifty ended in another state."}, "notes": ["The moments are spins alone, and a site's is that within a sphere whose radius is about 0.4 of its atom's shortest bond.", "A label such as La1 counts that element's sites, in the structure's order.", "The values with spin–orbit coupling rest on a further run, with no atom moved and the spins started along c. All the others leave it out."], "caution": "Some of these results are doubtful; see the notes after them.", "values": {"magnetic_order": "ferromagnetic", "kind_of_order_is_decided_in_this_method": false, "net_moment_μB_per_formula_unit": 0.74, "magnetisation_T": 0.028, "site_moments_μB": {"La1": 0.12, "La2": 0.04, "La3": 0.05}, "spin_polarisation_at_fermi_level_percent": -43, "with_spin_orbit": {"net_spin_moment_μB_per_formula_unit": 0.67}, "without_it_on_the_same_k_points": {"net_spin_moment_μB_per_formula_unit": 0.76}, "list_of_orders": [{"order": "parallel spins", "energy_meV_per_magnetic_atom": 0}, {"order": "no moments", "energy_meV_per_magnetic_atom": 20}]}, "structure": {"cell": {"a": 8.676, "b": 16.512, "c": 8.738}, "sites": [["La", "4c", 0.2282, 0.25, 0.0025], ["La", "8d", 0.0516, 0.1053, 0.6732], ["La", "8d", 0.102, 0.614, 0.8386], ["Pb", "4c", 0.0984, 0.25, 0.3778], ["Pb", "4c", 0.3545, 0.25, 0.6378], ["Pb", "8d", 0.2348, 0.0458, 0.0194]], "relaxed_in": "r²SCAN", "starting_structure": "a calculated one from the Materials Project"}, "ground_state": {"method": "r²SCAN", "program": "dft", "energy_above_hull_meV_per_atom": 2}, "notes_on_the_results": {"notes": ["By their coarse meshes of k-points, the list's energies can be several meV off.", "The polarisation is averaged over about 0.1 eV, and is negative since it favours the minority spin.", "The magnetic order is undecided, since a rougher run with opposed spins, which are slight within the atomic spheres, ended near or below parallel spins and wasn't followed up. The values are for the lowest of the other states. DFT often gives a metal weak moments that the real one lacks, so this one's may not be real.", "No state is clearly lower than this one, of those found from seven collinear starts. The list's distances and energies, per magnetic atom, are from rougher runs with fewer k-points, on the structure relaxed from parallel spins. With the two compared states relaxed and with the full k-points, the best other state lies 20 meV per magnetic atom higher. Most of the moment lies outside the spheres of the atoms that count as magnetic, so these energies aren't couplings between those atoms' spins. One rougher run, whose opposed spins are slight within the atomic spheres, ended 1.7 meV per magnetic atom above parallel spins, and isn't counted among the other states. So parallel spins may lead by less or not at all. The atoms that count as magnetic here are 1/5 of the La."]}}